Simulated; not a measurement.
{"formula": "Sr3Be2O5", "space_group": "P2_1/c", "property": "effective masses", "method": {"name": "r²SCAN without spin–orbit coupling or phonons, as the bare bands' conductivity masses, averaged over each edge's carriers at 300 K", "program": "The DFT code and BoltzTraP2 26.3.1", "known_error": "We have no test on bands as narrow as its holes', whose masses depend strongly on the functional, and whose real carriers often hop as small polarons, while in our tests the electrons' masses of 12 semiconductors were 8% off HSE06's."}, "notes": ["A carrier's mass is the harmonic mean over directions.", "The distance to the next band is the least at one k-point, among the states within 0.1 eV of the edge.", "Coordinates of k are in the reciprocal axes of the conventional cell.", "The remaining notes are on the crystal's structure and ground state.", "The gap in r²SCAN is typically 20 to 30% too narrow, by our tests."], "structure": {"cell": {"a": 3.715, "b": 9.599, "c": 7.902, "beta": 99.15}, "sites": [["Sr", "2a", 0, 0, 0], ["Sr", "4e", 0.4299, 0.1811, 0.6572], ["Be", "4e", 0.131, 0.6066, 0.1447], ["O", "2c", 0, 0, 0.5], ["O", "4e", 0.0087, 0.7396, 0.6217], ["O", "4e", 0.422, 0.5599, 0.2961]], "relaxed_in": "r²SCAN", "starting_structure": "a calculated one from the Open Quantum Materials Database"}, "values": {"electron_mass_mₑ": 0.45, "electron_masses_by_direction_mₑ": {"at 19° from [10−1]": 0.33, "at 21° from [101]": 0.53, "along b": 0.58}, "electron_density_of_states_mass_mₑ": 0.46, "effective_density_of_conduction_states_at_300_K_per_cm3": 7.8e+18, "conduction_bottom_at": "Γ", "distance_to_the_next_conduction_band_eV": 0.59, "hole_mass_mₑ": 3.0, "hole_masses_by_direction_mₑ": {"along [10−1]": 1.9, "along b": 3.0, "at 24° from the normal to the bc plane": 7.0}, "hole_density_of_states_mass_mₑ": 3.7, "effective_density_of_valence_states_at_300_K_per_cm3": 1.8e+20, "valence_top_at": "zone-boundary point k = (0.5, 0, 0)", "distance_to_the_next_valence_band_eV": 0.02}, "ground_state": {"method": "r²SCAN", "program": "dft", "energy_above_hull_meV_per_atom": 3, "magnetic_order": "none"}, "run_times": {"this_property": ["r²SCAN single point with band energies, 5 runs (20 atoms, 36 k-points): from 10 s (bands at 74 k-points) to 18 s (bands at 291 k-points) on 16 vCPUs (AMD EPYC), summing to 66 s.", "r²SCAN single point with band energies (20 atoms, 36 k-points, bands at 5 k-points): 9 s on 4 vCPUs (AMD EPYC).", "BoltzTraP2, band interpolation and Boltzmann transport (20 atoms, 10 bands, 572 irreducible k-points): 38 s on 4 vCPUs (AMD EPYC).", "Together these used 21 vCPU-minutes."]}}